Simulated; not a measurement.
{"formula": "SrBi2B4O10", "space_group": "P-1", "property": "effective masses", "method": {"name": "r²SCAN without spin–orbit coupling or phonons, as the bare bands' conductivity masses, averaged over each edge's carriers at 300 K", "program": "The DFT code and BoltzTraP2 26.3.1"}, "notes": ["A carrier's mass is the harmonic mean over directions.", "The distance to the next band is the least at one k-point, among the states within 0.1 eV of the edge.", "Spin–orbit coupling on its heavy atoms can change the masses markedly.", "Coordinates of k are in the reciprocal axes of the conventional cell.", "The remaining notes are on the crystal's structure and ground state.", "With spin–orbit coupling a gap in r²SCAN is usually too narrow, so it needn't be nearer the real one than the gap without."], "caution": "Some of these results are doubtful; see the notes after them.", "values": {"electron_mass_mₑ": 3.7, "electron_masses_by_direction_mₑ": {"at 21° from [1−10]": 2.7, "at 22° from [110]": 3.8, "at 19° from the normal to the ab plane": 5.7}, "electron_density_of_states_mass_mₑ": 5.2, "effective_density_of_conduction_states_at_300_K_per_cm3": 2.9e+20, "conduction_bottom_at": "near k = (0.31, 0.32, −0.09)", "distance_to_the_next_conduction_band_eV": 0.08, "hole_mass_mₑ": 3.7, "hole_masses_by_direction_mₑ": {"at 13° from [11−1]": 2.3, "at 14° from [101]": 4.3, "at 25° from b": 7.2}, "hole_density_of_states_mass_mₑ": 7.0, "effective_density_of_valence_states_at_300_K_per_cm3": 4.7e+20, "valence_top_at": "Γ", "distance_to_the_next_valence_band_eV": 0.09}, "structure": {"cell": {"a": 6.814, "b": 6.896, "c": 9.823, "alpha": 96.16, "beta": 109.12, "gamma": 101.61}, "sites": [["Sr", "2i", 0.0344, 0.3488, 0.166], ["Bi", "2i", 0.2653, 0.8613, 0.3361], ["Bi", "2i", 0.3017, 0.4775, 0.5978], ["B", "2i", 0.1542, 0.8921, 0.6326], ["B", "2i", 0.2005, 0.1998, 0.8248], ["B", "2i", 0.3975, 0.7042, 0.073], ["B", "2i", 0.4136, 0.2498, 0.0956], ["O", "2i", 0.0595, 0.317, 0.7493], ["O", "2i", 0.0824, 0.6842, 0.6056], ["O", "2i", 0.1149, 0.985, 0.7516], ["O", "2i", 0.211, 0.6681, 0.0947], ["O", "2i", 0.2202, 0.2085, 0.982], ["O", "2i", 0.2513, 0.9941, 0.5517], ["O", "2i", 0.3553, 0.6073, 0.4142], ["O", "2i", 0.3964, 0.7269, 0.933], ["O", "2i", 0.4125, 0.2799, 0.8176], ["O", "2i", 0.4226, 0.2774, 0.2363]], "relaxed_in": "r²SCAN", "starting_structure": "a calculated one from the Materials Project"}, "ground_state": {"method": "r²SCAN", "program": "dft", "energy_above_hull_meV_per_atom": 0, "magnetic_order": "none"}, "notes_on_the_results": {"notes": ["The valence band comes within 0.02 eV of its top at a point near k = (0.31, 0.32, −0.09) too.", "The remaining notes are on the crystal's structure and ground state.", "Without spin–orbit coupling, a wide gap in r²SCAN of an oxide of Bi is typically within about 10% of the measured edge of absorption."], "on_the_method": {"known_error": "We have no test on bands as narrow as its electrons' and holes', whose masses depend strongly on the functional, and whose real carriers often hop as small polarons."}}, "run_times": {"this_property": ["r²SCAN single point with band energies, 6 runs (34 atoms, 24 k-points): from 9 s (bands at 1 k-point) to 42 s (bands at 320 k-points) on 16 vCPUs (AMD EPYC), summing to 3.0 min.", "BoltzTraP2, band interpolation and Boltzmann transport (34 atoms, 6 bands, 590 irreducible k-points): 8 s on 4 vCPUs (AMD EPYC).", "Together these used 49 vCPU-minutes."]}}